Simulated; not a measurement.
{"formula": "CaSnF6", "space_group": "Fm-3m", "property": "point defect", "of": {"defect": "interstitial Ca"}, "method": {"name": "r²SCAN supercell at one k-point, searched from several starting structures in PBEsol, corrected for its size, and set against HSE06's band edges", "program": "VASP 6.6.1, with our DFT code for the band edges and the permittivity, and pydefect 0.10.1 for the correction", "known_error": "This sort of defect wasn't checked systematically, but donors' levels deeper than 0.1 eV were 0.4 eV from measured ones on average, and anion vacancies' 0.6 eV; formation energies were 0.5 eV off for Schottky and Frenkel pairs, nearly all in halides, and a like calculation of neutral oxygen vacancies was 0.8 eV off."}, "notes": ["Charges from +2 to 0 were calculated, in a supercell of 48 atoms whose images lie 10.3 Å apart. There, at one mean-value k-point, away from Γ, VASP relaxed five defect structures with PBEsol, and then, with r²SCAN, the best at each charge that the defect held. A relaxation stops, often at its first step in the second functional, once it is predicted to gain under 4 meV more in the first or 8 meV in the second, and that gain is counted. One that runs out of steps may have up to 50 meV left. The size correction (after Kumagai and Oba) uses a static permittivity of 4.4.", "Only its likeliest places were calculated, so a lower one may have been missed. Only the nearest neighbours are listed, so longer bonds may be left out.", "The remaining notes are on the crystal's structure and ground state.", "The gap of a halide in r²SCAN is typically 25 to 35% too narrow, by our tests."], "caution": "Some of these results are doubtful; see the notes after them.", "values": {"stable_charges": null, "transition_levels": null, "formation_energy_with_fermi_level_at_valence_band_top_eV": null, "formation_energy_with_fermi_level_in_mid_gap_eV": null}, "structure": {"cell": {"a": 8.427}, "sites": [["Ca", "4a", 0, 0, 0], ["Sn", "4b", 0.5, 0.5, 0.5], ["F", "24e", 0.2664, 0, 0]], "relaxed_in": "r²SCAN", "starting_structure": "a calculated one from the Materials Project"}, "ground_state": {"method": "r²SCAN", "program": "our DFT code", "energy_above_hull_meV_per_atom": 0, "magnetic_order": "none"}, "notes_on_the_results": {"notes": ["The band edges are HSE06's, by our DFT code, 8.1 eV apart. Aligned by the mean electrostatic potential, HSE06's valence-band top lies 1.12 eV below r²SCAN's, and its conduction-band bottom 0.28 eV above r²SCAN's, whose gap is 6.69 eV with the supercell's settings. These values leave out spin–orbit coupling, which hardly changes the ground state's gap. Unless it is said below, a deep level stays put while those edges move, so its depth changes by that edge's shift.", "The defect's levels aren't settled, since at a charge of +1 and 0 the whole cell rearranged. Started from the same rearrangement, the perfect supercell gains nothing that matters in PBEsol, so the rearrangement is the defect's own, and reaches too far for this cell.", "The study goes on without counting those runs of the defect, so none of the numbers below is settled. That leaves no calculated state at a charge of 0, though one there may be stable. It may lie far lower, so any formation energy below may be far too high, and any charge beyond those that were calculated is a guess. As the Fermi level rises through the gap, the defect's charge goes from +2 to +1, then 0. (+2/+1) lies 4.28 eV above the valence-band top and 3.81 eV below the conduction-band bottom: its electron traps itself on a single Sn (one with 6 F neighbours). That comes from the closed shell's own orbital, counted from the band edge, which avoids the self-interaction that spreads such a carrier. This level moves with that edge, so HSE06's shift is no part of its depth. In our tests an electron that spreads this far over its neighbours came out up to 1 eV deeper than in HSE06, where that charge often wasn't stable. (+1/0) isn't settled: at a charge of 0, a state that holds its electron may be missing. It isn't known whether the defect can turn negative.", "At a charge of +2, it has 11 F at 2.49 to 2.90 Å. At a charge of +1 the defect has the trapped electron. 49% of its orbital is on one Sn, with 48% in all on six F nearby. The Sn's 6 bonds to F, of 1.96 to 2.02 Å, lengthen by between 0.10 and 0.25 Å.", "Formation energy, not settled: −0.37 eV with the Fermi level in mid-gap (−8.47 eV at the valence-band top and 3.66 eV or less at the conduction-band bottom), under the conditions of growth that favour the defect most, with a chemical potential, counted from the element at 0 K, of −6.17 eV for Ca, in equilibrium with solid CaF₂ from the Materials Project and solid CaSn₂F₆ from the Materials Project. Under the conditions that favour it least, it costs 5.09 eV more. Where the energy is below zero, the defect would form until it had moved the Fermi level.", "At a charge of +1 the defect can capture a hole from the valence-band top, which frees 4.28 eV. Its luminescence isn't settled, since its levels aren't, so these numbers are only for information. The atoms then move, by 6.7 amu^½ Å in mass-weighted distance, and give 2.06 eV to phonons, so the emission peaks at 2.22 eV. Of that relaxation, 0.41 eV is the correction for the cell's size, mostly for the ions' polarisation beyond it. The motion and its forces are only those within the cell. By the forces that set off that motion, the phonons' mean energy is 56 meV, and so the Huang–Rhys factor is 37. That makes the band 0.80 eV wide at half its height in the cold, and 0.89 eV at 300 K. The two states' parabolas cross 0.60 eV up, which is the classical barrier to capture without light. Any error in HSE06's gap passes into these energies.", "At a charge of 0 at least one starting structure didn't settle, or rearranged the whole cell, and is left out.", "These further numbers aren't settled. States at a charge of +1 and 0 aren't counted, since the whole cell rearranged. If they are counted, then by r²SCAN's own states, at +2, +1 and 0, without the trapped one, the metastable (+1/0) lies 2.83 eV below the conduction-band bottom, (+2/0) lies 2.55 eV below the conduction-band bottom and the uncounted state at a charge of +1 misses being stable by 0.28 eV.", "Another form of this crystal is 2 meV per atom lower, so this one may be unstable to a distortion that this supercell can't hold."]}, "run_times": {"this_property": ["Our DFT code, HSE06 single point (8 atoms, 4×4×4 k-mesh): 12 s on 16 vCPUs (AMD EPYC).", "Our DFT code, r²SCAN single point with band energies (8 atoms, 5×5×5 k-mesh, bands at 4 k-points): 5 s on 4 vCPUs (AMD EPYC).", "Our DFT code, r²SCAN DFPT Γ-point phonons, permittivity and Born charges with their ground state (8 atoms, 4×4×4 k-mesh, further k-points of its own for the field's response): 27 s on 4 vCPUs (AMD EPYC).", "pydefect, finite-size charge corrections, 12 runs: 2 s each on 4 vCPUs (AMD EPYC), summing to 24 s.", "Its runs, timed or not, include those on the perfect crystal, and any on an element, but not those behind its hull of competing phases."]}}